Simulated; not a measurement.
{"formula": "Sr3Au4Zn2In2", "space_group": "P-3m1", "property": "relaxed structure and formation energy", "method": {"name": "r²SCAN", "program": "dft", "known_error": "On alloys and other crystals with few anions or none in our tests, it missed measured formation enthalpies by 0.05 eV per atom and volumes by 1.5% on average. Its competing phases and elements may have used any of our builds. Put on one zero, their energies agreed within 0.13 meV per atom in nine of ten, but about one magnetic run in fifty ended in another state."}, "notes": ["A learned potential took the relaxation's first steps, and DFT finished it. No distortion of lower symmetry was looked for, except any that an order of spins or orbitals brings, so the crystal may be unstable against one.", "The values with spin–orbit coupling rest on a further run, with no atom moved. All the others leave it out.", "The hull is built from a list of measured and predicted phases of these elements, in the same method. Most of those were relaxed by a learned potential and then loosely by DFT, which in a few left the potential's cell as it was.", "In our tests the cohesive energies of 22 transition metals missed by 0.4 eV per atom on average, and a compound carries its elements' errors in proportion.", "The states at the Fermi level are averaged over about 0.1 eV.", "A label such as Sr1 counts that element's sites, in the structure's order.", "The formation energy is relative to fcc Sr (ferromagnetic in r²SCAN, unlike the real metal; the moments lower that metal by about 8 meV per Sr atom), fcc Au, hcp Zn and tetragonal In.", "Our list of phases has no other structure of this formula, so none was compared."], "values": {"formation_energy_eV_per_atom": -0.584, "energy_above_hull_meV_per_atom": 76, "cohesive_energy_eV_per_atom": 3.02, "band_gap_eV": 0.0, "states_at_fermi_level_per_eV_per_atom": 0.48, "unenhanced_sommerfeld_coefficient_mJ_per_K2_per_mol_of_atoms": 1.13, "density_g_per_cm3": 8.22, "volume_Å3_per_atom": 25.91, "magnetic_order": "none", "formation_energy_with_spin_orbit_eV_per_atom": -0.593, "band_gap_with_spin_orbit_eV": 0.0, "states_at_fermi_level_with_spin_orbit_per_eV_per_atom": 0.51, "dimensions_of_bonding": 3, "is_polar": false, "nearest_neighbours_Å": {"Au–Zn": 2.66, "Au–In": 2.76, "Sr–Au": 3.22}, "neighbours": {"Sr1": "6 Au at 3.34 Å and 6 Zn at 3.39 Å", "Sr2": "6 Au (3 at 3.22 and 3 at 3.40 Å), 3 Zn at 3.36 Å and 3 In at 3.71 Å", "Au1": "3 Zn at 2.66 Å and 6 Sr (3 at 3.34 and 3 at 3.40 Å)", "Au2": "4 In (3 at 2.76 and 1 at 2.81 Å) and 3 Sr at 3.22 Å", "Zn": "3 Au at 2.66 Å and 6 Sr (3 at 3.36 and 3 at 3.39 Å)", "In": "4 Au (3 at 2.76 and 1 at 2.81 Å), 3 In at 3.36 Å and 3 Sr at 3.71 Å"}, "lowest_mixture_of_other_formulas": [{"formula": "SrAuIn", "space_group": "Pnma", "share_of_atoms": 0.545, "formation_energy_eV_per_atom": -0.745, "structure_is_from": "the Materials Project"}, {"formula": "SrAu2Zn2", "space_group": "I4/mmm", "share_of_atoms": 0.455, "formation_energy_eV_per_atom": -0.558, "structure_is_from": "OQMD"}], "energy_above_that_mixture_meV_per_atom": 76}, "structure": {"cell": {"a": 4.604, "c": 15.525}, "sites": [["Sr", "1a", 0, 0, 0], ["Sr", "2c", 0, 0, 0.2675], ["Au", "2d", "1/3", "2/3", 0.1304], ["Au", "2d", "1/3", "2/3", 0.6151], ["Zn", "2d", "1/3", "2/3", 0.8649], ["In", "2d", "1/3", "2/3", 0.4339]], "relaxed_in": "r²SCAN", "before_relaxation": {"source": "a calculated one from the Alexandria database", "space_group": "P-3m1", "cell": {"a": 4.699, "c": 15.252}, "sites": [["Sr", "1a", 0, 0, 0], ["Sr", "2c", 0, 0, 0.267], ["Au", "2d", "1/3", "2/3", 0.1307], ["Au", "2d", "1/3", "2/3", 0.6185], ["Zn", "2d", "1/3", "2/3", 0.8632], ["In", "2d", "1/3", "2/3", 0.4318]]}}, "notes_on_the_results": {"notes": ["No lower state came from starting with parallel spins."]}, "run_times": {"relaxation_and_ground_state": ["The learned potential PET-MAD, first guess at the structure, which DFT may not use (11 atoms): 10 s on 4 vCPUs (AMD EPYC).", "r²SCAN single point, 5 runs (11 atoms): from 14 s (36 k-points, spin-polarised) to 48 s (450 k-points) on 4 vCPUs (Intel Xeon), summing to 2.3 min.", "r²SCAN relaxation, 2 runs (11 atoms, 5 steps): 12 s (192 k-points) and 26 s (450 k-points) on 16 vCPUs (Intel Xeon).", "r²SCAN single point with band energies (11 atoms, 225 k-points, bands at 115 k-points): 26 s on 16 vCPUs (Intel Xeon).", "r²SCAN single point with density of states (11 atoms, 98 k-points, 784-point k-mesh for the density of states): 15 s on 16 vCPUs (Intel Xeon).", "r²SCAN+SOC single point with density of states (11 atoms, 98 k-points, 784-point k-mesh for the density of states): 20 s on 16 vCPUs (AMD EPYC).", "Together these used 36 vCPU-minutes."]}}